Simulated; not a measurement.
{"formula": "(NH3)2·H2O", "space_group": "P2_1/c", "property": "band gap", "method": {"name": "HSE06, without phonons or spin–orbit coupling, but for the values that name the coupling", "program": "dft", "known_error": "In our tests on crystals of molecules or rare-gas atoms, HSE06's gap was 2 to 4.6 eV narrower than our G₀W₀'s and 3.8 narrower than one measured band gap, though 0.3 above one edge of absorption."}, "caution": "The crystal's structure or ground state is in some doubt; see the notes after the results.", "structure": {"cell": {"a": 5.19, "b": 8.003, "c": 7.941, "beta": 90.05}, "sites": [["N", "4e", 0.2286, 0.0958, 0.3693], ["N", "4e", 0.2631, 0.6659, 0.4836], ["H", "4e", 0.0722, 0.0312, 0.3267], ["H", "4e", 0.089, 0.7041, 0.5275], ["H", "4e", 0.2347, 0.0827, 0.4972], ["H", "4e", 0.2508, 0.1992, 0.7957], ["H", "4e", 0.2623, 0.0017, 0.8406], ["H", "4e", 0.389, 0.0377, 0.3237], ["H", "4e", 0.3758, 0.6428, 0.5859], ["H", "4e", 0.343, 0.7662, 0.4249], ["O", "4e", 0.2798, 0.0851, 0.7477]], "relaxed_in": "r²SCAN+rVV10", "starting_structure": "a calculated one from the Materials Cloud three-dimensional crystals database, as copied in the data set Massive Atomic Diversity"}, "values": {"band_gap_eV": 6.29, "gap_type": "direct", "valence_top_at": "Γ", "conduction_bottom_at": "Γ", "least_direct_gap_eV": 6.29, "band_gap_with_spin_orbit_eV": 6.29}, "ground_state": {"method": "r²SCAN+rVV10", "program": "dft", "energy_above_hull_meV_per_atom": 0, "band_gap_eV": 5.1, "magnetic_order": "none"}, "notes_on_the_results": {"notes": ["Spin–orbit coupling doesn't change the gap in r²SCAN on this structure, and so is taken not to change HSE06's.", "The remaining notes are on the crystal's structure and ground state.", "The crystal's relaxation moved far from the starting structure."]}, "run_times": {"this_property": ["HSE06 single point with band energies (44 atoms, 16 k-points, bands at 4 k-points): 13 s on 16 vCPUs (AMD EPYC).", "r²SCAN single point (44 atoms, 24 k-points): 8 s on 4 vCPUs (AMD EPYC).", "r²SCAN single point (44 atoms, 126 k-points): 7 s on 16 vCPUs (AMD EPYC).", "r²SCAN single point with band energies (44 atoms, 24 k-points, bands at 73 k-points): 9 s on 16 vCPUs (AMD EPYC).", "r²SCAN single point with band energies (44 atoms, 24 k-points, bands at 5 k-points): 9 s on 4 vCPUs (AMD EPYC).", "r²SCAN+SOC single point with band energies (44 atoms, 24 k-points, with a search for the band edges over many further k-points): 11 s on 16 vCPUs (AMD EPYC).", "Together these used 12 vCPU-minutes.", "Of these, the runs added for a study of the band edges with spin–orbit coupling (methods run: r²SCAN, r²SCAN+SOC) used 8.3 vCPU-minutes.", "A calculation may also rest on runs that weren't added for it."]}}